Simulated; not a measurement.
{"capacitor": "A film of polar (Pca2₁) ZrO₂ (111), 6 cation planes thick, at the polar bulk's lattice, between Re(0001) electrodes", "model": "It's a periodic stack at 0 K, which starts as one domain with abrupt, coherent interfaces, though the search may move their outermost anions. One slab of the electrode joins the film's top to the next image's bottom, which shorts the capacitor. The cell's area is 45.7 Å², each plane has 4 of the film's cations, and the electrodes are strained onto it. Unless a change is named, the film starts stoichiometric, with each face ending in a whole plane of O, one for each outermost cation. Its polar axis is at about 55° to its normal. Polarisation is counted from the cubic fluorite's, with every O kept between its two planes of cations.", "method": "Plane-wave PAW DFT in VASP 6.6.1 at 520 eV, with 4 irreducible k-points, Gaussian smearing of 0.15 eV and no spin. For each face the learned potential PET-MAD proposed structures, from a basin-hopping search of the registry and the outermost atoms' places, at one orientation of the electrode. Where it found several low ones, they were ranked by three DFT steps each, in a film of 4 cation planes whose middle was held as in the bulk. The whole stack's atoms and its third cell vector were then relaxed in r²SCAN+rVV10, with PET-MAD proposing the steps. Every other method is a single point on that structure. A barrier is the distance from the Fermi level to the film's band edge, extrapolated to its outermost cations along the straight line of the electrostatic potential at its middle's atoms, whose slope is the field. In a polar (001) fluorite that line is fitted with a tail from each face, which falls to 31% a plane, so its field is the one that the middle would have without the faces' distortions. r²SCAN+rVV10's edges are those of a crystal that repeats the film's middle, on a Γ-centred mesh and without spin–orbit coupling. Each other method's edges are those, moved by its difference from r²SCAN+rVV10 in the bulk. r²SCAN+rVV10, PBEsol, LDA and RPBE, whose gaps are too small, are each self-consistent in the whole stack, as is TASK, whose gap is wider. The values with HSE06's edges keep r²SCAN+rVV10's potential and Fermi level in the stack. The polarisation is the Berry phase of the crystal that repeats the middle, and the displacement field adds the electrons' response to the film's field, by PBEsol's optical permittivity. A layer's offset is null where it lacks a fifth or more of the bulk's anions. A contact is a pair within 1.2 times the sum of its covalent radii, and isn't a bond where anions lie between two metals.", "known_errors": "These ideal interfaces miss our marks against measured ones, which are rough, oxidised and full of defects. Our 52 barriers with HSE06's edges are a mean of 0.6 eV (28%) off, counting three that we couldn't calculate as wholly wrong, and their changes between electrodes 0.47 eV (94%), with 71% of signs right. In GaN the Fermi level always came out too near the valence band, by up to 1.2 eV. In our own tests, HSE06 in the whole stack differed from its edges alone by a mean of 0.15 eV, and by up to 0.7 (25%). An electrode twice as thick moved two stacks' barriers by up to 0.07 eV (3%), and Quantum ESPRESSO matched VASP's PBEsol barriers to a mean of 0.01 eV (under 1%). The barriers' changes on switching also miss our mark. Eight are a mean of 0.7 eV (130%) from measured ones, which is worse than guessing no change. SrRuO₃'s screening length on BaTiO₃ is 2.1 and 3.4 times two measured ones. An electrode twice as thick moved two stacks' changes by 0.05 eV (14 and 10%). Faces of nearly the same energy can have very different barriers, and the search can miss a lower one. Between HfO₂, Hf₀.₅Zr₀.₅O₂ and ZrO₂ on one electrode, beyond the usual shift between those films, 30% of the barriers differed by over 0.25 eV (14% of their mean), and the worst by 2.5 eV, which can reverse the change on switching. So such a difference may come from the face that was found, and not from the film or electrode.", "numerical_checks": "The relaxation took 7 DFT points, and left a largest force of 0.021 eV/Å. A single point with spin ended with no moment over 0.05 µB. A finer k-mesh moves PBEsol's barriers by up to 0.031 eV (0.8% of its gap), and the voltage across the film from -0.183 to -0.169 V (by 7%).", "the_film's_bulk": {"lattice": "stress-free", "atoms_in_its_cell": 12, "that_cell's_r²SCAN+rVV10_edges_A": [5.269, 5.059, 5.081], "angles_deg": [90.0, 90.0, 90.0], "gaps_eV": {"r²SCAN+rVV10": 4.39, "PBEsol": 3.83, "LDA": 3.79, "RPBE": 3.93, "TASK": 5.1, "HSE06": 5.53}, "the_polar_phase's_r²SCAN+rVV10_polarisation_across_the_film_uC_per_cm2": 31.7, "its_PBEsol_optical_permittivity": 5.53}, "the_electrodes": {"crystal": "hcp Re", "face": "Re(0001)", "r²SCAN+rVV10_bulk_a_b_c_A": [2.756, 2.756, 4.456], "principal_strains_to_fit_the_film_percent": [0.9, -1.7], "atomic_planes": 6, "atoms_in_its_first_plane": {"Re": 7}}, "on_switching": {"about": "The downward state is the upward one inverted. Each polarity has its own lowest interfaces, so these include any change in their bonding or registry, which a real electrode may not follow. The effective screening length is ε₀ times the barrier's change over the displacement field's, and is negative where that bonding outweighs the imperfect screening.", "either_electrode": {"electron_barrier_with_the_polarisation_pointing_away_less_towards_it_eV": {"r²SCAN+rVV10": 0.22, "PBEsol": 0.18, "LDA": 0.17, "RPBE": 0.19, "TASK": 0.26, "the_methods_agree_in_sign": "yes", "PBEsol_on_a_finer_k-mesh": 0.17}, "r²SCAN+rVV10_effective_screening_length_A": 0.033}}, "polarised_upwards": {"outcome": "It stays polar, with 94% of the bulk's polarisation across its middle.", "between_the_outermost_cation_planes_A": 14.83, "barriers_at_the_bottom_and_top_eV": {"HSE06's edges on r²SCAN+rVV10's line-up": {"for_electrons": [1.8, 1.58], "for_holes": [3.72, 3.94]}, "r²SCAN+rVV10": {"for_electrons": [1.39, 1.18], "for_holes": [2.99, 3.21]}, "PBEsol": {"for_electrons": [1.17, 0.99], "for_holes": [2.65, 2.83]}, "LDA": {"for_electrons": [1.12, 0.95], "for_holes": [2.66, 2.83]}, "RPBE": {"for_electrons": [1.22, 1.04], "for_holes": [2.7, 2.88]}, "TASK": {"for_electrons": [1.69, 1.43], "for_holes": [3.4, 3.66]}, "PBEsol_on_a_finer_k-mesh": {"for_electrons": [1.19, 1.02], "for_holes": [2.63, 2.8]}}, "upward_field_in_the_film_MV_per_cm": {"r²SCAN+rVV10": -1.5, "PBEsol": -1.2, "LDA": -1.2, "RPBE": -1.3, "TASK": -1.7}, "r²SCAN+rVV10_in_the_middle": {"upward_polarisation_of_its_structure_at_no_field_uC_per_cm2": 29.7, "upward_displacement_field_uC_per_cm2": 29.0, "strain_across_the_film_percent": 0.1}, "r²SCAN+rVV10_cation_planes_from_the_bottom": {"height_A": [0.0, 2.98, 5.94, 8.91, 11.87, 14.83], "cations'_offset_above_their_layer's_anions_A": [0.15, 0.17, 0.16, 0.16, 0.16, 0.14], "that_offset_in_the_bulk_A": [0.17, 0.17, 0.17, 0.17, 0.17, 0.17], "states_at_the_Fermi_level_per_eV_and_cation": [0.046, 0.0025, 0.00016, 0.00033, 0.0069, 0.1], "cations'_mean_Bader_charge_e": [2.57, 2.68, 2.68, 2.68, 2.68, 2.46]}, "r²SCAN+rVV10_interfaces": {"bottom": {"outermost_cations_to_the_electrode's_first_plane_A": 2.93, "that_plane's_buckling_A": 0.2, "outermost_non-metals'_heights_beyond_those_cations_A": {"O": [0.67, 0.8, 0.89, 0.94]}, "contacts_from_the_film_to_the_electrode": [{"pair": "O–Re", "per_nm2": 10.9, "shortest_and_mean_A": [2.03, 2.24]}, {"pair": "Zr–Re", "per_nm2": 30.6, "shortest_and_mean_A": [3.04, 3.43]}], "Bader_charge_of_the_electrode's_nearer_half_e_per_nm2": 1.53, "outermost_non-metals'_mean_Bader_charges_e": {"O": -1.27}, "search": "PET-MAD relaxed 192 structures, and DFT tried 4. In J/m² over the chosen one they had 0.00, 0.15, 0.17, 0.19 in r²SCAN+rVV10, roughly, and 0.00, 0.11, 0.11, 0.12 on PET-MAD."}, "top": {"outermost_cations_to_the_electrode's_first_plane_A": 2.71, "that_plane's_buckling_A": 0.2, "outermost_non-metals'_heights_beyond_those_cations_A": {"O": [-0.08, 0.44, 1.06, 1.07]}, "contacts_from_the_film_to_the_electrode": [{"pair": "O–Re", "per_nm2": 15.3, "shortest_and_mean_A": [2.2, 2.28]}, {"pair": "Zr–Re", "per_nm2": 37.2, "shortest_and_mean_A": [2.81, 3.38]}], "Bader_charge_of_the_electrode's_nearer_half_e_per_nm2": 0.28, "outermost_non-metals'_mean_Bader_charges_e": {"O": -1.29}, "search": "PET-MAD relaxed 192 structures, and DFT tried 4. In J/m² over the chosen one they had 0.00, 0.01, 0.03, 0.12 in r²SCAN+rVV10, roughly, and 0.00, 0.05, 0.07, 0.11 on PET-MAD."}}, "r²SCAN+rVV10_structure": {"formula": "O48Zr24Re42", "cell_A": [[-3.504, 6.256, 0.0], [-7.305, 0.0, 0.0], [1.547, 3.346, 31.5]], "only_these_atoms_are_printed": "those from 0.7 Å inside the outermost cations' planes to 3.7 Å outside", "atoms_x_y_z_A": "Re -5.98 2.87 -3.03; Re -6.48 0.26 -3.02; Re -3.96 1.11 -2.96; Re -8.02 4.64 -2.96; Re -1.30 1.94 -2.89; Re -3.35 3.81 -2.83; Re -5.42 5.54 -2.82; O -7.87 4.51 -0.94; O -5.58 1.12 -0.89; O -1.07 1.63 -0.80; O -3.31 4.21 -0.67; O -5.48 5.37 -0.43; Zr -3.51 6.24 -0.11; Zr -5.17 3.22 -0.06; Zr -7.33 6.25 -0.02; Zr -8.97 3.25 0.19; O -3.54 2.01 0.56; O -5.02 5.52 14.19; Zr -6.73 4.34 14.71; O -8.63 3.56 14.75; Zr -3.21 4.36 14.80; Zr -0.95 1.30 14.88; Zr -4.87 1.38 14.93; O -6.57 0.07 15.27; O -5.02 3.54 15.89; O -2.89 1.65 15.90; Re -10.16 6.00 17.45; Re -3.98 0.52 17.50; Re -6.12 2.39 17.51; Re -8.16 4.15 17.53; Re -5.47 5.04 17.55; Re -3.45 3.22 17.59; Re -1.43 1.48 17.65"}}, "run_times": ["r²SCAN+rVV10 relaxation of the film's bulk crystal in VASP (12 atoms): 715 s on 32 vCPUs (AMD EPYC).", "r²SCAN+rVV10, PBEsol, LDA, RPBE, TASK band edges of the film's bulk crystal in VASP (12 atoms): 106 s on 32 vCPUs (AMD EPYC).", "HSE06 band edges of the film's bulk crystal in VASP (12 atoms): 2,530 s on 32 vCPUs (AMD EPYC).", "r²SCAN+rVV10 Berry phases and PBEsol optical permittivity of the film's bulk crystal in VASP (12 atoms): 964 s on 32 vCPUs (AMD EPYC).", "r²SCAN+rVV10 relaxation of an electrode's bulk crystal in VASP (2 atoms): 252 s on 16 vCPUs (AMD EPYC).", "search for an interface's structure with the learned potential PET-MAD, 2 runs (78 atoms): 514 to 545 s each on 32 vCPUs (AMD EPYC).", "first relaxation of a capacitor with the learned potential PET-MAD, 8 runs (90 to 114 atoms): 14 to 18 s each on 8 vCPUs (AMD EPYC).", "r²SCAN+rVV10 relaxation of a capacitor in VASP, with steps from PET-MAD, 8 runs (90 to 114 atoms): 1,591 to 3,631 s each on 32 vCPUs (AMD EPYC, Intel Xeon).", "r²SCAN+rVV10 single point of a capacitor in VASP, with Bader charges by critic2 (114 atoms): 1,133 s on 32 vCPUs (AMD EPYC).", "PBEsol, LDA, RPBE single points of a capacitor in VASP (114 atoms): 1,170 s on 32 vCPUs (AMD EPYC).", "PBEsol single point of a capacitor in VASP (114 atoms): 1,070 s on 32 vCPUs (Intel Xeon).", "r²SCAN+rVV10 single point of a capacitor with spin in VASP (114 atoms): 2,681 s on 32 vCPUs (AMD EPYC).", "TASK single point of a capacitor in VASP (114 atoms): 1,529 s on 32 vCPUs (AMD EPYC).", "r²SCAN+rVV10 band edges and Berry phase of a crystal that repeats the film's middle in VASP (12 atoms): 61 s on 32 vCPUs (AMD EPYC)."]}